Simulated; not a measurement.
{"formula": "YPt6Ga", "space_group": "P4/mmm", "property": "orbital make-up of the electronic states", "method": {"name": "r²SCAN, with Löwdin's projections of the states", "program": "our DFT code", "known_error": "In our tests on 61 crystals, our DFT code and VASP agreed within 0.05 eV on a centre and 1 point on a share nine times in ten, but another choice of orbitals often changes a share by 10 to 60% of itself, and typically moves a centre by 0.1 eV, or by 0.3 for an early metal's d and 0.7 for a metal's p."}, "notes": ["Our DFT code projects the states on free atoms' orbitals, made orthogonal by Löwdin's method, and our own script averages over energy, so counts and shares are approximate.", "A shell's centre is the mean energy of the middle 80% of its filled states, over all its element's atoms, and its marks are the means around their 10% and 90% points. Its count includes its share of the bonds, so a formally empty shell has one too.", "Energies are from the Fermi level, and states are counted down to −12 eV, or −17 for Y 4d, Ga 4s and Ga 4p. A shell may have gaps between its marks, so its centre is a mean and needn't be a level. Weight in a distant band can pull a mark far out, and the centre too.", "Densities of states are of both spins, and are converged to about 5%, except beside narrow peaks and in dips. Those at the Fermi level are averaged over about 0.1 eV, so beside a steep edge they take in its tail.", "The rest of the states lies in shells that aren't named, such as most elements' outer s, or in no orbital, as between the atoms. Most metals' empty p shells aren't projected on, so their neighbours' counts and shares take in part of that weight.", "The d shell of Y is wide enough to take in part of the neighbours' states, so its weight in the filled states and at the Fermi level can be too high.", "These states are calculated without spin–orbit coupling, which would split Pt 5d."], "structure": {"cell": {"a": 4.036, "c": 7.899}, "sites": [["Y", "1a", 0, 0, 0], ["Pt", "1c", 0.5, 0.5, 0], ["Pt", "1d", 0.5, 0.5, 0.5], ["Pt", "4i", 0, 0.5, 0.2657], ["Ga", "1b", 0, 0, 0.5]], "relaxed_in": "r²SCAN", "starting_structure": "a calculated one from the Alexandria database"}, "values": {"filled_shells": {"Y 4d": {"electrons_per_atom": 2.2, "centre_eV": -3.38, "lower_mark_eV": -5.9, "upper_mark_eV": -0.9}, "Pt 5d": {"electrons_per_atom": 9.0, "centre_eV": -3.25, "lower_mark_eV": -5.5, "upper_mark_eV": -1.1}, "Ga 4s": {"electrons_per_atom": 1.3, "centre_eV": -6.87, "lower_mark_eV": -9.7, "upper_mark_eV": -1.0}, "Ga 4p": {"electrons_per_atom": 2.1, "centre_eV": -5.0, "lower_mark_eV": -7.4, "upper_mark_eV": -1.5}}, "states_at_the_fermi_level_per_eV_per_atom": 0.69, "mean_states_per_eV_per_atom_in_ranges_from_the_fermi_level": {"−1.5 to 0 eV": 0.84, "−0.3 to 0 eV": 0.78, "0 to 0.3 eV": 0.5, "0 to 1.5 eV": 0.23}, "shares_at_the_fermi_level_percent": {"Pt 5d": 86, "Y 4d": 3, "Ga 4p": 2, "the rest": 8}, "states_at_the_fermi_level_per_eV_per_atom_of_its_element": {"Y 4d": 0.14, "Pt 5d": 0.8, "Ga 4s": 0.02, "Ga 4p": 0.13}}, "ground_state": {"method": "r²SCAN", "program": "our DFT code", "energy_above_hull_meV_per_atom": 17, "magnetic_order": "none"}, "notes_on_the_results": {"notes": ["Within 1.5 eV of the Fermi level the density of states, per eV and atom and averaged over about 0.1 eV, is highest (1.38) at −1.45 eV. Within 1.5 eV of the Fermi level it is lowest (0.11) at +0.80 eV."]}, "run_times": {"this_property": ["Our DFT code, r²SCAN single point with density of states (8 atoms, 405 k-points, 2,304-point k-mesh for the density of states): 15 s on 16 vCPUs (AMD EPYC)."]}}